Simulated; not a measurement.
{"material": "amorphous Al₆₁Mg₂₃Ca₁₆ oxynitride with 47% N", "nominal_atomic_percent": {"Al": 29.66, "Ca": 7.78, "Mg": 11.18, "N": 24.15, "O": 27.23}, "how_its_cells_were_made": "The learned potential PET-MAD-S 1.6 cooled 6 melts of about 101 atoms (starting temperature 3200 to 3700 K) at 70 to 81 K/ps, with its pressure corrected to DFT's, to 45% of their starting temperature, and then to 300 K in a few ps. VASP, in r²SCAN+rVV10 without spin, then relaxed each glass's atoms and volume at 0 K. Springs kept the hot anions from pairing. So fast a quench leaves more disorder than a real glass has, and the composition may really crystallise or unmix.", "cells": 6, "density": {"method": "The volume that VASP's r²SCAN+rVV10 gave after the learned potential's quench.", "known_error": "It was 4% from the measured density (root mean square) in 45 oxide glasses and dense films.", "g_per_cm3": 2.98}, "thermal_conductivity": {"method": "Calculated by the harmonic theory of Allen and Feldman, in r²SCAN+rVV10 without spin, by our plane-wave PAW DFT code. That relaxed each cell's atoms again at its volume, to 0.003 eV/Å, and found its force constants by perturbation theory, at 500 eV and Γ. They were interpolated to 4×4×4 wavevectors, with the long-ranged forces of the Born charges. A mode's diffusivity sums its couplings to the others by the heat flux, and we gave that sum's delta function a Gaussian's standard deviation of 1.4 meV, which is four spacings of the lower half of the modes. The modes have Bose–Einstein statistics, and the structure is frozen at every temperature. Anharmonicity, the long free paths of sound waves, any electrons' heat and a film's interfaces are left out.", "known_error": "It usually reads low, and it failed its check on films. For about 55 bulk oxide glasses at room temperature, it gave a median 0.8 of the measured value, and 0.65 to 1.1 for eight in ten. About a quarter of those were measured as diffusivities, which we multiplied by our own heat capacities. For 19 oxide and nitride films the median was 0.8 too, but that range was 0.5 to 1.6, and it predicted the changes between one laboratory's films no better than assuming none. In–Zn and In–Ga–Zn oxides read 0.45 to 0.75, and no oxide of Hf or Zr could be checked. Other temperatures are nearly unchecked, and the cold values can be much lower still, as Si₃N₄'s was at 100 K.", "numerical_tests": "In tests on three to fourteen oxide cells each, other k-points, a higher cutoff or HSE06 moved the value at 300 K by under 2%. Twice the atoms moved Al₂O₃'s by 2%, and SiO₂'s by −1 ± 8%. VASP's force constants, with our own sum, agreed within 3% in two cells.", "cautions": ["Some of these results are doubtful; see the notes after them."], "at_300_k_w_per_m_k": 1.3, "its_standard_error_over_the_cells": 0.02, "by_cell_at_300_k_w_per_m_k": {"1": 1.31, "2": 1.28, "3": 1.37, "4": 1.31, "5": 1.29, "6": 1.23}, "thermal_diffusivity_at_300_k_mm2_per_s": 0.554, "by_temperature_w_per_m_k": {"100 K": 0.537, "150 K": 0.829, "200 K": 1.04, "250 K": 1.19, "300 K": 1.3, "400 K": 1.43, "500 K": 1.51, "600 K": 1.55}, "notes_on_the_results": {"cautions": ["In cells 1, 2, 4, 5 and 6, halving or doubling the Gaussian changes the value at 100 K by 10 to 12%."]}}, "minimum_thermal_conductivity": {"method": "Cahill and Pohl's formula, for comparison, with the speeds of sound from Voigt's averages of VASP's r²SCAN+rVV10 elastic constants. For those a learned potential proposed how the ions follow a strain.", "known_error": "For about 75 oxides and nitrides, the value at 300 K was a median 1.0 times the measured one, and 0.7 to 1.6 for eight in ten. Such cells' Young's moduli average about a fifth under the measured ones, so the speeds are probably a tenth low.", "longitudinal_and_transverse_speeds_km_per_s": [8.18, 4.51], "at_300_k_w_per_m_k": 1.4, "at_high_temperature_w_per_m_k": 1.8}, "thermodynamics": {"method": "Our harmonic sums over the same r²SCAN+rVV10 modes of our DFT code, at constant volume.", "known_error": "They weren't checked against measurements. They leave out anharmonicity, expansion, the glass transition and the configurational entropy.", "heat_capacity_j_per_g_k": {"100 K": 0.241, "150 K": 0.419, "200 K": 0.572, "250 K": 0.694, "300 K": 0.787, "400 K": 0.912, "500 K": 0.986, "600 K": 1.03}, "vibrational_entropy_at_300_k_j_per_k_and_mole_of_atoms": 14.6, "zero_point_energy_mev_per_atom": 83.5}, "vibrations": {"method": "Our sums over the same harmonic r²SCAN+rVV10 modes and Allen–Feldman diffusivities of our DFT code, with the cells pooled. A participation ratio is 1 where all atoms share a mode's energy equally.", "known_error": "They weren't checked against measurements. In four cells of various glasses, VASP's wavenumbers agreed within about 5 cm⁻¹ (root mean square). So small a cell describes the lowest band poorly, and overstates a localised mode's participation ratio.", "columns": ["per cent of the modes", "their mean diffusivity in mm²/s", "per cent of the conductivity at 300 K", "their mean participation ratio at Γ", "per cent of the infrared intensity at Γ, by the Born charges of every cell"], "by_wavenumber_per_cm": {"0 to 100": [2.6, 1.375, 9.5, 0.19, 0.6], "100 to 200": [12.5, 0.716, 22.7, 0.34, 3.1], "200 to 300": [15.9, 0.678, 25.4, 0.45, 5.1], "300 to 400": [15.7, 0.569, 18.9, 0.48, 9.2], "400 to 500": [13.6, 0.441, 11.0, 0.44, 12.3], "500 to 600": [11.9, 0.319, 5.8, 0.36, 16.6], "600 to 700": [10.7, 0.244, 3.3, 0.28, 24.6], "700 to 800": [8.9, 0.235, 2.1, 0.22, 16.4], "800 to 900": [6.0, 0.239, 1.1, 0.15, 9.4], "900 to 1000": [1.9, 0.124, 0.2, 0.06, 2.3], "1000 to 1100": [0.2, 0.027, 0.0, 0.02, 0.3]}}, "dielectric_response": {"method": "Perturbation theory in r²SCAN+rVV10 by our DFT code, on a shifted 2×2×2 mesh, with the ions' part from the harmonic modes at Γ. One soft mode can dominate that part in a cell, so these are medians over every cell.", "known_error": "These weren't themselves checked against measurements. In 356 oxide cells both constants were a median 2% above those of a method in VASP, whose static constant erred by about 25% against measured oxides. That one was 1.6 to 1.8 times too high for five of nine films with much La or Zr, and only 0.4 to 0.6 of the four highest measured constants, those of Nb₂O₅, SrTa₂O₆, LaLuO₃ and a bismuth borate.", "electronic_dielectric_constant": 3.59, "static_dielectric_constant": 11.0, "mean_born_charges_e": {"Al": 2.48, "Ca": 2.37, "Mg": 1.95, "N": -2.36, "O": -2.07}}, "run_times": ["r²SCAN+rVV10 relaxation, perturbation theory with a field and Allen–Feldman sums in our DFT code, 6 runs (98 to 103 atoms): 386 to 520 s each on 16 vCPUs (AMD EPYC)."]}